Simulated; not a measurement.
{"formula": "Tl4CrBr7", "space_group": "C2/m", "property": "plasma frequency and Fermi velocity", "method": {"name": "r²SCAN+U+rVV10 (U = 1 eV on Cr)", "program": "The DFT code and BoltzTraP2 26.3.1", "known_error": "In our tests on 28 metals, its plasma frequencies missed the measured ones by 13% in the median and were mostly too high, most of all in the magnets Fe and FeSn, at 1.7 and 2.6 times the measured."}, "notes": ["BoltzTraP2 interpolated the bands from 457 irreducible k-points. The sums over the Fermi surface are at 300 K, without spin–orbit coupling. The plasma frequency is Drude's, unscreened. All electrons are taken to have one mean free path λ, which isn't calculated. Correlations that make electrons heavier are left out.", "These figures depend on the U, and this method can leave a real Mott insulator metallic.", "These are the figures of the magnetic order that is given, and can change much with that order.", "The remaining notes are on the crystal's structure and ground state.", "r²SCAN+U+rVV10 can choose the wrong magnetic order, or give one to a crystal that really has none."], "caution": "The crystal's structure or ground state is in some doubt; see the notes after the results.", "structure": {"cell": {"a": 20.695, "b": 5.149, "c": 7.361, "beta": 105.37}, "sites": [["Tl", "4i", 0.3188, 0, 0.7668], ["Tl", "4i", 0.4239, 0, 0.3618], ["Cr", "2a", 0, 0, 0], ["Br", "2b", 0, 0.5, 0], ["Br", "4i", 0.0695, 0, 0.3378], ["Br", "4i", 0.1083, 0, 0.9037], ["Br", "4i", 0.2768, 0, 0.3091]], "relaxed_in": "r²SCAN+U+rVV10 (U = 1 eV on Cr)", "starting_structure": "a calculated one from the Alexandria database"}, "values": {"plasma_frequency_eV": 1.25, "rms_fermi_velocity_1e5_m_per_s": 3.41, "resistivity_times_mean_free_path_1e-16_ohm_m2": 127, "lowest_plasma_frequency_eV": 0.53, "highest_plasma_frequency_eV": 1.95, "resistivity_times_mean_free_path_along_best_axis_1e-16_ohm_m2": 62.7, "resistivity_times_mean_free_path_along_worst_axis_1e-16_ohm_m2": 398, "spin_polarisation_of_current_percent": 91}, "ground_state": {"method": "r²SCAN+U+rVV10", "program": "dft", "energy_above_hull_meV_per_atom": 58, "magnetic_order": "ferromagnetic", "kind_of_order_is_decided_in_this_method": false}, "notes_on_the_results": {"notes": ["The plasma frequency is 1.95 eV along b, 0.77 at 5° from the normal to the ab plane and 0.53 at 5° from a, with a root mean square of 1.25.", "The resistivity times λ is 62.7 × 10⁻¹⁶ Ω m² along b, 191 normal to the ab plane and 398 along a, with a harmonic mean of 127.", "The mean plasma frequency is 1.22 eV for the majority spin and 0.27 eV for the minority spin, which add in squares. In these sums the two spins have 0.12 and 0.04 states per eV and atom, with root-mean-square velocities of 3.91 and 1.40 × 10⁵ m/s. With one relaxation time, the current's spin polarisation is 91%, in favour of the majority spin.", "The remaining notes are on the crystal's structure and ground state.", "The crystal's strongest bonds, judged by their lengths, formed layers before its relaxation, and now form a three-dimensional network.", "The magnetic order is undecided, since the lowest states are too close to rank with confidence.", "The crystal comes out as a metal with its U, which suits insulators: a U favours moments, and an order of charges or orbitals that would open a gap can be missed."]}, "run_times": {"this_property": ["r²SCAN+U+rVV10 single point with band energies, 5 runs (12 atoms, 240 k-points, spin-polarised): from 40 s (bands at 64 k-points) to 59 s (bands at 320 k-points) on 16 vCPUs (Intel Xeon), summing to 4.3 min.", "BoltzTraP2, band interpolation and Boltzmann transport, 3 runs (12 atoms, 5 bands): from 2 s (457 irreducible k-points) to 5 s (64 irreducible k-points) on 4 vCPUs (AMD EPYC), summing to 11 s.", "Together these used 69 vCPU-minutes."]}}